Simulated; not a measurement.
{"formula": "Rb3Ta3O6(BO3)2", "space_group": "P-62m", "property": "relaxed structure and formation energy", "method": {"name": "r²SCAN", "program": "dft", "known_error": "On oxides and halides in our tests, it missed measured formation enthalpies by 0.07 eV per atom and volumes by 1% on average. Its competing phases and elements may have used any of our builds. Put on one zero, their energies agreed within 0.13 meV per atom in nine of ten, but about one magnetic run in fifty ended in another state."}, "notes": ["A learned potential took the relaxation's first steps, and DFT finished it. No distortion of lower symmetry was looked for, except any that an order of spins or orbitals brings, so the crystal may be unstable against one.", "The values with spin–orbit coupling rest on a further run, with no atom moved. All the others leave it out.", "The hull is built from a list of measured and predicted phases of these elements, in the same method. Most of those were relaxed by a learned potential and then loosely by DFT, which in a few left the potential's cell as it was.", "In our tests the cohesive energies of 22 transition metals missed by 0.4 eV per atom on average, and a compound carries its elements' errors in proportion.", "A label such as O1 counts that element's sites, in the structure's order.", "The formation energy is relative to bcc Rb, bcc Ta, α-rhombohedral B and O₂ molecules.", "Our list of phases has no other structure of this formula, so none was compared.", "In a wide-gap oxide of Ti, V, Nb, Ta, Mo or W, the gap in r²SCAN is typically 0 to 15% below the measured edge of absorption, by our tests."], "structure": {"cell": {"a": 8.865, "c": 3.931}, "sites": [["Rb", "3f", 0.4049, 0, 0], ["Ta", "3g", 0.755, 0, 0.5], ["B", "2d", "1/3", "2/3", 0.5], ["O", "3f", 0.7384, 0, 0], ["O", "3g", 0.1752, 0, 0.5], ["O", "6k", 0.1925, 0.6917, 0.5]], "relaxed_in": "r²SCAN", "before_relaxation": {"source": "a calculated one from the Open Quantum Materials Database", "space_group": "P-62m", "cell": {"a": 8.859, "c": 3.933}, "sites": [["Rb", "3f", 0.4042, 0, 0], ["Ta", "3g", 0.7539, 0, 0.5], ["B", "2d", "1/3", "2/3", 0.5], ["O", "3f", 0.7384, 0, 0], ["O", "3g", 0.1768, 0, 0.5], ["O", "6k", 0.1909, 0.6895, 0.5]]}}, "values": {"formation_energy_eV_per_atom": -2.85, "energy_above_hull_meV_per_atom": 0, "cohesive_energy_eV_per_atom": 6.48, "band_gap_eV": 3.18, "gap_is_direct": false, "least_direct_gap_eV": 3.31, "density_g_per_cm3": 6.29, "volume_Å3_per_atom": 13.38, "magnetic_order": "none", "formation_energy_with_spin_orbit_eV_per_atom": -2.847, "band_gap_with_spin_orbit_eV": 3.15, "least_direct_gap_with_spin_orbit_eV": 3.29, "dimensions_of_bonding": 3, "is_polar": false, "nearest_neighbours_Å": {"B–O": 1.37, "Ta–O": 1.94, "Rb–O": 2.83}, "neighbours": {"Rb": "13 O at 2.83 to 3.15 Å", "Ta": "6 O (2 at 1.94, 2 at 1.97 and 2 at 2.05 Å) [TaO₆ octahedron, angles 87 to 93°]", "B": "3 O at 1.37 Å", "O1": "2 Ta at 1.97 Å (171° apart) and 3 Rb (1 at 2.96 and 2 at 3.15 Å)", "O2": "2 Ta at 1.94 Å (152° apart) and 2 Rb at 2.83 Å", "O3": "1 B at 1.37 Å, 1 Ta at 2.05 Å (B–O–Ta 174°) and 4 Rb (2 at 2.98 and 2 at 3.12 Å)"}, "shortest_distances_of_other_pairs_Å": {"Rb–B": 3.34, "Rb–Ta": 3.67, "Ta–Ta": 3.76, "Rb–Rb": 3.93}, "lowest_mixture_of_other_formulas": [{"formula": "Rb2TaB3O8", "space_group": "P2_1/c", "share_of_atoms": 0.467, "formation_energy_eV_per_atom": -2.703, "structure_is_by_analogy": true}, {"formula": "Rb3Ta5O14", "space_group": "Pnma", "share_of_atoms": 0.367, "formation_energy_eV_per_atom": -2.962, "structure_is_from": "the Materials Project"}, {"formula": "RbTaO3", "space_group": "C2/m", "share_of_atoms": 0.167, "formation_energy_eV_per_atom": -2.854, "structure_is_from": "the Materials Project"}], "energy_above_that_mixture_meV_per_atom": -26}, "notes_on_the_results": {"notes": ["Through its 6 O, Ta shares corners with 4 Ta (Ta–O–Ta 152 to 171°) and 2 B. Through its 3 O, B shares corners with 3 Ta. That count leaves out Rb.", "The relaxed crystal is itself among the listed phases, one from OQMD.", "No moments survive from a start with parallel spins.", "The band gap is indirect, from A to Γ. The least direct gap lies at Γ."]}, "run_times": {"relaxation_and_ground_state": ["The learned potential PET-MAD, first guess at the structure, which DFT may not use (20 atoms): 19 s on 4 vCPUs (AMD EPYC).", "r²SCAN single point (20 atoms, 54 k-points, spin-polarised): 3 s on one H100 GPU.", "r²SCAN single point (20 atoms, 250 k-points): 6 s on 16 vCPUs (AMD EPYC).", "r²SCAN single point (20 atoms, 45 k-points): 12 s on 4 vCPUs (Intel Xeon 6975P-C).", "r²SCAN relaxation (20 atoms, 54 k-points, 4 steps): 25 s on 4 vCPUs (Intel Xeon Platinum 8488C).", "r²SCAN single point with band energies (20 atoms, 54 k-points, bands at 54 k-points): 30 s on 4 vCPUs (Intel Xeon 6975P-C).", "r²SCAN single point with band energies (20 atoms, 54 k-points, bands at 12 k-points): 6 s on 16 vCPUs (Intel Xeon).", "r²SCAN+SOC single point with band energies (20 atoms, 45 k-points, bands at 10 k-points): 3 s on one H100 GPU.", "Together these used 8.9 vCPU-minutes and 6 s of an H100."]}}